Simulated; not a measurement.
{"formula": "Ba10Sb4O3", "space_group": "I4/mmm", "property": "band gap", "method": {"name": "HSE06, without phonons or spin–orbit coupling, but for the values that name the coupling", "program": "dft", "known_error": "In our tests HSE06 closed several narrow gaps, of up to 0.3 eV, and an optical one of 0.75 eV. A zero can also be false where the real crystal has a lower symmetry."}, "notes": ["The calculation keeps the crystal's symmetry, so it could miss a gap that needs orbitals or charges to order, or atoms to pair."], "structure": {"cell": {"a": 5.332, "c": 39.466}, "sites": [["Ba", "4c", 0, 0.5, 0], ["Ba", "4e", 0, 0, 0.0683], ["Ba", "4e", 0, 0, 0.2136], ["Ba", "8g", 0, 0.5, 0.1374], ["Sb", "4e", 0, 0, 0.302], ["Sb", "4e", 0, 0, 0.4321], ["O", "2a", 0, 0, 0], ["O", "4e", 0, 0, 0.1379]], "relaxed_in": "r²SCAN+rVV10", "starting_structure": "a calculated one from the Alexandria database"}, "values": {"band_gap_eV": 0.0, "band_gap_with_spin_orbit_eV": 0.0}, "ground_state": {"method": "r²SCAN+rVV10", "program": "dft", "energy_above_hull_meV_per_atom": 21, "band_gap_eV": 0.0, "band_gap_with_spin_orbit_eV": 0.0, "magnetic_order": "none"}, "notes_on_the_results": {"notes": ["When HSE06 is made self-consistent with spin–orbit coupling, there is still no gap."]}, "run_times": {"this_property": ["HSE06 single point with band energies (17 atoms, 25 k-points, bands at 8 k-points): 30 s on 16 vCPUs (AMD EPYC).", "r²SCAN+SOC single point with band energies (17 atoms, 49 k-points, with a search for the band edges over many further k-points): 59 s on 16 vCPUs (AMD EPYC).", "HSE06+SOC single point with band energies (17 atoms, 25 k-points, bands at 4 k-points): 4.9 min on 16 vCPUs (AMD EPYC).", "r²SCAN single point (17 atoms, 25 k-points): 7 s on 4 vCPUs (AMD EPYC).", "r²SCAN single point (17 atoms, 200 k-points): 11 s on 16 vCPUs (Intel Xeon).", "r²SCAN single point with band energies (17 atoms, 81 k-points, bands at 60 k-points): 14 s on 16 vCPUs (AMD EPYC).", "Together these used 1.8 vCPU-hours."]}}